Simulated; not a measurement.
{"formula": "LiPaSeS2", "space_group": "P2_1/m", "property": "relaxed structure and formation energy", "method": {"name": "r²SCAN", "program": "dft", "known_error": "On compounds of Pa to Cm in our tests, with or without rVV10, it missed over 50 measured formation enthalpies by 0.07 to 0.08 eV per atom and 147 volumes by 2.2% on average. Its competing phases and elements may have used any of our builds. Put on one zero, their energies agreed within 0.13 meV per atom in nine of ten, but about one magnetic run in fifty ended in another state."}, "notes": ["The values with spin–orbit coupling rest on a further run, with no atom moved. All the others leave it out. With Pa to Cm we haven't tested the coupling's effect on the formation energy against measurement, and it can differ much between functionals and between programs.", "The hull is built from a list of measured and predicted phases of these elements, in the same method. Most of those were relaxed by a learned potential and then loosely by DFT, which in a few left the potential's cell as it was.", "In our tests the cohesive energies of Th to Cm missed by up to 1 eV per atom.", "A label such as S1 counts that element's sites, in the structure's order.", "Our list of phases has no other structure of this formula, so none was compared.", "Few compounds of Pa have been made, so a missing competing phase is likelier than usual.", "Protactinium has no stable isotope, so this crystal is radioactive.", "With spin–orbit coupling a gap in r²SCAN is usually too narrow, so it needn't be nearer the real one than the gap without."], "caution": "Some of these results are doubtful; see the notes after them.", "structure": {"cell": {"a": 7.577, "b": 3.873, "c": 7.862, "beta": 96.28}, "sites": [["Li", "2e", 0.1508, 0.25, 0.2967], ["Pa", "2e", 0.3719, 0.25, 0.7561], ["Se", "2e", 0.6871, 0.25, 0.5292], ["S", "2e", 0.3971, 0.25, 0.1256], ["S", "2e", 0.8504, 0.25, 0.1673]], "relaxed_in": "r²SCAN", "before_relaxation": {"source": "a calculated one from the Alexandria database", "space_group": "P2_1/m", "cell": {"a": 7.72, "b": 3.882, "c": 7.873, "beta": 97.92}, "sites": [["Li", "2e", 0.1535, 0.25, 0.2903], ["Pa", "2e", 0.3736, 0.25, 0.754], ["Se", "2e", 0.6819, 0.25, 0.5335], ["S", "2e", 0.3979, 0.25, 0.1231], ["S", "2e", 0.8465, 0.25, 0.1789]]}}, "values": {"formation_energy_eV_per_atom": -1.628, "energy_above_hull_meV_per_atom": 31, "cohesive_energy_eV_per_atom": 4.91, "band_gap_eV": 0.49, "gap_is_direct": false, "least_direct_gap_eV": 0.68, "density_g_per_cm3": 5.52, "volume_Å3_per_atom": 22.93, "magnetic_order": "none", "formation_energy_with_spin_orbit_eV_per_atom": -1.641, "band_gap_with_spin_orbit_eV": 0.37, "least_direct_gap_with_spin_orbit_eV": 0.55, "dimensions_of_bonding": 3, "is_polar": false, "nearest_neighbours_Å": {"Li–S": 2.39, "Li–Se": 2.6, "Pa–S": 2.68}, "neighbours": {"Li": "2 S at 2.39 and 2.42 Å and 2 Se at 2.60 Å [LiS₂Se₂, with angles of 87, 96, 121 and 127°]", "Pa": "5 S (2 at 2.68, 2 at 2.71 and 1 at 2.89 Å) and 3 Se (2 at 2.96 and 1 at 3.13 Å)", "Se": "2 Li at 2.60 Å (96° apart) and 3 Pa (2 at 2.96 and 1 at 3.13 Å)", "S1": "1 Li at 2.42 Å and 3 Pa (2 at 2.71 and 1 at 2.89 Å)", "S2": "1 Li at 2.39 Å and 2 Pa at 2.68 Å"}, "shortest_distances_of_other_pairs_Å": {"Li–Pa": 3.81, "Li–Li": 3.87, "Pa–Pa": 3.87}, "lowest_mixture_of_other_formulas": [{"formula": "Pa2S5", "space_group": "C2/c", "share_of_atoms": 0.467, "formation_energy_eV_per_atom": -1.766, "structure_is_from": "Alexandria"}, {"formula": "Li3PaSe4", "space_group": "P2/c", "share_of_atoms": 0.4, "formation_energy_eV_per_atom": -1.523, "structure_is_from": "Alexandria"}, {"formula": "Li3PaS4", "space_group": "P2/c", "share_of_atoms": 0.133, "formation_energy_eV_per_atom": -1.694, "structure_is_from": "Alexandria"}], "energy_above_that_mixture_meV_per_atom": 31}, "notes_on_the_results": {"notes": ["DFT reaches this structure both by itself and after a learned potential has taken the relaxation's first steps. No distortion of lower symmetry was looked for, except any that an order of spins or orbitals brings, so the crystal may be unstable against one.", "With a gap as narrow as this crystal's, r²SCAN can put the wrong valley lowest, as it does in Ge.", "Through its 2 Se and 2 S, Li shares edges with 3 Pa, and corners with 2 Li (Li–Se–Li 96°) and 5 Pa. Through its 3 Se and 5 S, Pa shares faces with 2 Pa, edges with 3 Li and 4 Pa, and corners with 5 Li.", "The formation energy is relative to bcc Li, tetragonal Pa, trigonal Se and orthorhombic S₈.", "No moments survive from a start with parallel spins.", "The band gap is indirect, from Γ to the zone-boundary point k = (0, 0.5, 0). The least direct gap lies at Γ. Here k is in the reciprocal axes of the conventional cell.", "Spin–orbit coupling changes the gap by at most a third, and on average narrows the direct gaps by under a third of the least one, so the bands are taken not to be inverted by it.", "In r²SCAN, a gap as narrow as this crystal's is often half the real one, or less."]}, "run_times": {"relaxation_and_ground_state": ["The learned potential PET-MAD, first guess at the structure, which DFT may not use (10 atoms): 11 s on 4 vCPUs (AMD EPYC).", "r²SCAN single point, 6 runs (10 atoms): from 12 s (60 k-points) to 26 s (192 k-points) on 4 vCPUs (Intel Xeon), summing to 1.7 min.", "r²SCAN relaxation (10 atoms, 80 k-points, 8 steps): 17 s on 16 vCPUs (Intel Xeon).", "r²SCAN relaxation (10 atoms, 40 k-points, 5 steps): 17 s on 4 vCPUs (Intel Xeon).", "r²SCAN single point with band energies (10 atoms, 100 k-points, bands at 181 k-points): 5 s on 16 vCPUs (AMD EPYC).", "r²SCAN single point with band energies (10 atoms, 100 k-points, bands at 27 k-points): 18 s on 4 vCPUs (Intel Xeon).", "r²SCAN+SOC single point with band energies, 2 runs (10 atoms, 60 k-points): 6 s (bands at 13 k-points) and 7 s (with a search for the band edges over many further k-points) on 16 vCPUs (AMD EPYC).", "Together these used 19 vCPU-minutes."]}}